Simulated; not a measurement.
{"formula": "CoAm2(SO4)2(TeO3)2", "space_group": "P-1", "property": "refractive index and optical absorption", "method": {"name": "r²SCAN+U by independent particles, moved to HSE06's gap, without excitons, local fields, phonons or spin–orbit coupling", "program": "dft", "known_error": "We have no test on magnets, and in our tests on 54 other crystals with direct gaps over 1.2 eV, it missed the refractive index measured below the gap by 3% on average."}, "notes": ["Spin–orbit coupling, which is left out, splits a partly filled f shell, and may change the gap and this spectrum markedly.", "The onsets share the error of HSE06's gap. We have no test on such magnets, and in our tests on four magnetic dioxides of actinides HSE06 missed the measured gap by 0.3 eV on average.", "Coordinates of k are in the reciprocal axes of the conventional cell.", "The remaining notes are on the crystal's structure and ground state.", "Nearly all the compounds of Am from which the hull is built are copies of like elements' compounds, so a missing competing phase is likelier than usual.", "A partly filled 5f shell has several states in r²SCAN, and a calculation can end in one that is up to 0.1 eV per atom above the lowest, with another gap and another ranking of the magnetic orders. In our tests against measurement, r²SCAN bound trivalent americium too weakly, by about 0.8 eV for each Am atom, and tetravalent by 0.4. So it can make americium divalent where it really isn't.", "The ground state's moments on americium are the spins alone, without the orbital moments that spin–orbit coupling brings. In trivalent americium, the usual kind, the orbital moment cancels the spin, so americium may really have no moment.", "r²SCAN puts the filled 5f levels of americium too high and the empty ones too low, so the real gap may be much wider than r²SCAN's, as it was by 1.5 to 2 eV in our tests of three dioxides.", "The ground state's two gaps alone don't show whether spin–orbit coupling has inverted the bands.", "With spin–orbit coupling a gap in r²SCAN+U is usually too narrow, unless the bands are inverted, so it needn't be nearer the real one than the gap without.", "r²SCAN+U can choose the wrong magnetic order, or give one to a crystal that really has none."], "caution": "The crystal's structure or ground state is in some doubt; see the notes after the results.", "structure": {"cell": {"a": 5.361, "b": 8.034, "c": 8.209, "alpha": 63.97, "beta": 72.89, "gamma": 86.17}, "sites": [["Co", "1a", 0, 0, 0], ["Am", "2i", 0.0868, 0.2523, 0.5152], ["Te", "2i", 0.4824, 0.733, 0.1574], ["S", "2i", 0.2259, 0.7549, 0.7543], ["O", "2i", 0.0791, 0.6009, 0.7616], ["O", "2i", 0.1191, 0.7794, 0.9286], ["O", "2i", 0.1925, 0.9236, 0.5857], ["O", "2i", 0.2536, 0.922, 0.1636], ["O", "2i", 0.2597, 0.5654, 0.3934], ["O", "2i", 0.278, 0.1894, 0.7576], ["O", "2i", 0.5041, 0.7188, 0.7296]], "relaxed_in": "r²SCAN+U (U = 2.3 eV on Co)", "starting_structure": "a guess, made by putting other elements into another crystal's structure, with its cell estimated from like compounds, by learned potentials and a fit to DFT's volumes"}, "values": {"refractive_index_at_long_wavelengths": 1.79, "electronic_permittivity": 3.21, "refractive_index_at_589_nm": 1.82, "refractive_index_at_589_nm_by_polarisation": {"at 37° from c": 1.77, "at 56° from c": 1.83, "at 23° from a": 1.85}, "birefringence_at_long_wavelengths": 0.077, "birefringence_at_589_nm": 0.086, "abbe_number": 38, "onset_of_direct_absorption_at_1_per_μm_eV": 3.21, "onset_above_band_gap_eV": 0.0, "onset_of_direct_absorption_at_10_per_μm_eV": 6.15, "direct_absorption_at_589_nm_per_μm": 0, "efficiency_of_an_ideal_solar_cell_0.5_μm_thick_by_direct_absorption_percent": 2.0}, "ground_state": {"method": "r²SCAN+U", "program": "dft", "energy_above_hull_meV_per_atom": 0, "magnetic_order": "ferrimagnetic", "kind_of_order_is_decided_in_this_method": false}, "notes_on_the_results": {"notes": ["Every transition is moved up by 2.52 eV, which makes the least direct gap 3.21 eV, as in HSE06. That is also its band gap, to within 0.02 eV.", "The transition across r²SCAN+U's least direct gap, at a point near k = (0.15, 0.3, −0.24), is forbidden or nearly so: its Kane energy 2|p|²/m is under 0.01 eV. No transition at that point up to 3.0 eV higher has a mean Kane energy of 1 eV.", "The polarisations' onsets lie close together: their spread, from where one reaches 1 per μm to where all do, is 0.03 eV.", "Up to 10 eV, the mean ε₂, smoothed by 0.1 eV, has peaks of 0.64 at 6.2 eV and 3.2 at 9.0 eV.", "The shift exceeds the gap that it corrects, so the strength of the absorption near the edge is uncertain. Where that absorption is strong, the index is uncertain too, even at long wavelengths. In a magnet one shift for all transitions is crude, and those within an ion's own shell, which colour many such crystals, are missing. With Am, spin–orbit coupling could lower the edge by anything from almost nothing to about 1.2 eV, and no value from this spectrum is corrected for that. If p, d or f levels of Am and Te form a band edge, spin–orbit coupling mixes them, which can brighten a weak or forbidden transition, though not one that parity forbids. r²SCAN+U misplaces the f levels of Am, so the transitions from or to them are unreliable.", "The remaining notes are on the crystal's structure and ground state.", "The magnetic order is undecided, since the lowest states are too close to rank with confidence.", "The gap depends on the order: in r²SCAN+U and on the same k-points, another state, with opposed spins and no net moment, has a gap that is 0.09 eV wider."]}, "run_times": {"this_property": ["HSE06 single point with band energies, 2 runs (21 atoms, 36 k-points, bands at 7 k-points, spin-polarised): 16 to 20 min each on 16 vCPUs (Intel Xeon).", "PBEsol+U single point, 2 runs (21 atoms, 12 k-points, spin-polarised): 12 to 30 s each on 4 vCPUs (AMD EPYC).", "PBEsol+U search for the lowest filling of the orbitals (21 atoms, 12 k-points, spin-polarised, light settings): 96 s on 4 vCPUs (AMD EPYC).", "r²SCAN+U single point with independent-particle optics, 2 runs (21 atoms, 144 k-points, spin-polarised): 3.5 min (1 k-point for the optics, 57 empty bands) and 15 min (94 empty bands, k·p interpolation between the k-points) on 16 vCPUs (Intel Xeon).", "Together these used 15 vCPU-hours."]}}